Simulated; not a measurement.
{"formula": "Pb4O(BO3)(PO4)", "space_group": "P2_1/c", "property": "band gap", "method": {"name": "HSE06, without phonons or spin–orbit coupling, but for the values that name the coupling", "program": "dft", "known_error": "In our tests on 56 compounds of Tl, Pb or Bi, HSE06 without spin–orbit coupling missed the measured gap by 0.5 eV on average, and was usually too wide."}, "notes": ["HSE06's band edges were sought on its k-mesh, at points where the ground state's bands lie at or near their edges, and where its own levels pointed to a narrower gap. So a place that symmetry doesn't fix is usually taken from those bands, and is only rough.", "The change that spin–orbit coupling makes to the gap is from HSE06 made self-consistent with it.", "HSE06's band edges weren't searched for again with the coupling, so its gap with that may really be narrower.", "In our tests on 16 gaps under 4 eV, HSE06 with the coupling was 0.2 eV narrower than measured on average, and it can be 1 eV narrower in an ionic crystal.", "Coordinates of k are in the reciprocal axes of the conventional cell."], "caution": "The crystal's structure or ground state is in some doubt; see the notes after the results.", "structure": {"cell": {"a": 10.202, "b": 7.029, "c": 13.004, "beta": 112.93}, "sites": [["Pb", "4e", 0.0465, 0.1966, 0.4247], ["Pb", "4e", 0.2594, 0.0086, 0.7938], ["Pb", "4e", 0.2724, 0.5085, 0.7688], ["Pb", "4e", 0.3662, 0.7278, 0.0674], ["B", "4e", 0.0398, 0.7396, 0.3585], ["P", "4e", 0.3974, 0.2503, 0.1031], ["O", "4e", 0.0251, 0.126, 0.5983], ["O", "4e", 0.0347, 0.0973, 0.2123], ["O", "4e", 0.1851, 0.7484, 0.8859], ["O", "4e", 0.2098, 0.7202, 0.1639], ["O", "4e", 0.2941, 0.0821, 0.0917], ["O", "4e", 0.3242, 0.1093, 0.5055], ["O", "4e", 0.4323, 0.1417, 0.7141], ["O", "4e", 0.4627, 0.6767, 0.4022]], "relaxed_in": "r²SCAN", "starting_structure": "a measured one from the Crystallography Open Database"}, "values": {"band_gap_eV": 3.91, "gap_type": "indirect", "valence_top_at": "near k = (0.5, 0.24, 0)", "conduction_bottom_at": "Γ", "least_direct_gap_eV": 4.01, "least_direct_gap_at": "Γ", "band_gap_with_spin_orbit_eV": 3.69, "least_direct_gap_with_spin_orbit_eV": 3.79}, "ground_state": {"method": "r²SCAN", "program": "dft", "energy_above_hull_meV_per_atom": 0, "band_gap_eV": 3.25, "band_gap_with_spin_orbit_eV": 3.02, "magnetic_order": "none"}, "notes_on_the_results": {"notes": ["The remaining notes are on the crystal's structure and ground state.", "The ground state's band edges weren't searched for again with spin–orbit coupling, so its gap with that may be too wide."]}, "run_times": {"this_property": ["HSE06 single point with band energies, 2 runs (56 atoms, 9 k-points): 33 s (bands at 1 k-point) and 45 s (bands at 8 k-points) on 32 vCPUs (AMD EPYC).", "HSE06+SOC single point with band energies (56 atoms, 9 k-points, bands at 1 k-point): 4.2 min on 32 vCPUs (AMD EPYC).", "Together these used 2.9 vCPU-hours."]}}